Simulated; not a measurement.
{"formula": "C6H12N2O2S", "space_group": "P-1", "property": "electric field gradients and quadrupole couplings", "method": {"name": "r²SCAN+rVV10", "program": "dft", "known_error": "In our tests on 74 crystals, 83 quadrupole couplings of various elements lay typically 10% from the measured ones, and within 25% four times in five, though small ones can be far off."}, "notes": ["The gradients are for atoms at rest. Vzz is the tensor's principal value of largest size. A coupling is the size of eQVzz/h, for the isotope's tabulated quadrupole moment Q (Stone, IAEA, INDC(NDS)-0833, 2021). A site's number counts its element's sites in the structure's order.", "Our tests had no ²H, and no ¹⁴N in a molecule. Where water or a CH₃, NH₃ or NH₄ group turns, a measured coupling is an average, and can be far smaller.", "The remaining notes are on the crystal's structure and ground state.", "In a crystal of molecules, the gap in r²SCAN+rVV10 was typically 35 to 45% narrower than by G₀W₀ in our tests."], "caution": "Some of these results are doubtful; see the notes after them.", "values": {"sites": {"C1": {"Vzz_1e21_V_per_m2": -3.31, "asymmetry": 0.85}, "C2": {"Vzz_1e21_V_per_m2": -3.37, "asymmetry": 0.83}, "C3": {"Vzz_1e21_V_per_m2": -0.68, "asymmetry": 0.23}, "C4": {"Vzz_1e21_V_per_m2": 0.92, "asymmetry": 0.25}, "C5": {"Vzz_1e21_V_per_m2": 1.01, "asymmetry": 0.25}, "C6": {"Vzz_1e21_V_per_m2": 2.84, "asymmetry": 0.4}, "H1": {"Vzz_1e21_V_per_m2": 2.75, "asymmetry": 0.03, "isotope": "2H", "quadrupole_coupling_size_MHz": 0.19, "highest_NQR_line_MHz": 0.144}, "H2": {"Vzz_1e21_V_per_m2": 2.75, "asymmetry": 0.04, "isotope": "2H", "quadrupole_coupling_size_MHz": 0.19, "highest_NQR_line_MHz": 0.144}, "H3": {"Vzz_1e21_V_per_m2": 2.72, "asymmetry": 0.04, "isotope": "2H", "quadrupole_coupling_size_MHz": 0.188, "highest_NQR_line_MHz": 0.143}, "H4": {"Vzz_1e21_V_per_m2": 3.15, "asymmetry": 0.16, "isotope": "2H", "quadrupole_coupling_size_MHz": 0.218, "highest_NQR_line_MHz": 0.172}, "H5": {"Vzz_1e21_V_per_m2": 2.78, "asymmetry": 0.04, "isotope": "2H", "quadrupole_coupling_size_MHz": 0.192, "highest_NQR_line_MHz": 0.146}, "H6": {"Vzz_1e21_V_per_m2": 2.79, "asymmetry": 0.05, "isotope": "2H", "quadrupole_coupling_size_MHz": 0.193, "highest_NQR_line_MHz": 0.147}, "H7": {"Vzz_1e21_V_per_m2": 3.6, "asymmetry": 0.16, "isotope": "2H", "quadrupole_coupling_size_MHz": 0.249, "highest_NQR_line_MHz": 0.197}, "H8": {"Vzz_1e21_V_per_m2": 3.12, "asymmetry": 0.19, "isotope": "2H", "quadrupole_coupling_size_MHz": 0.216, "highest_NQR_line_MHz": 0.172}, "H9": {"Vzz_1e21_V_per_m2": 3.25, "asymmetry": 0.2, "isotope": "2H", "quadrupole_coupling_size_MHz": 0.225, "highest_NQR_line_MHz": 0.18}, "H10": {"Vzz_1e21_V_per_m2": 2.7, "asymmetry": 0.02, "isotope": "2H", "quadrupole_coupling_size_MHz": 0.187, "highest_NQR_line_MHz": 0.141}, "H11": {"Vzz_1e21_V_per_m2": 2.78, "asymmetry": 0.03, "isotope": "2H", "quadrupole_coupling_size_MHz": 0.192, "highest_NQR_line_MHz": 0.146}, "H12": {"Vzz_1e21_V_per_m2": 2.76, "asymmetry": 0.03, "isotope": "2H", "quadrupole_coupling_size_MHz": 0.191, "highest_NQR_line_MHz": 0.145}, "O1": {"Vzz_1e21_V_per_m2": -15.8, "asymmetry": 0.95, "isotope": "17O", "quadrupole_coupling_size_MHz": 9.76, "highest_NQR_line_MHz": 2.6}, "O2": {"Vzz_1e21_V_per_m2": -15.7, "asymmetry": 0.96, "isotope": "17O", "quadrupole_coupling_size_MHz": 9.72, "highest_NQR_line_MHz": 2.59}, "N1": {"Vzz_1e21_V_per_m2": -8.09, "asymmetry": 0.28, "Vzz_axis": "at 84° to the line to its nearest atom, an H", "isotope": "14N", "quadrupole_coupling_size_MHz": 4.0, "highest_NQR_line_MHz": 3.28}, "N2": {"Vzz_1e21_V_per_m2": -7.89, "asymmetry": 0.29, "Vzz_axis": "at 87° to the line to its nearest atom, an H", "isotope": "14N", "quadrupole_coupling_size_MHz": 3.9, "highest_NQR_line_MHz": 3.21}, "S": {"Vzz_1e21_V_per_m2": 21.8, "asymmetry": 0.46, "isotope": "33S", "quadrupole_coupling_size_MHz": 36.5, "highest_NQR_line_MHz": 18.9}}}, "structure": {"cell": {"a": 5.097, "b": 8.601, "c": 9.226, "alpha": 74.2, "beta": 88.4, "gamma": 78.38}, "sites": [["C", "2i", 0.1291, 0.2112, 0.2032], ["C", "2i", 0.1325, 0.2741, 0.4543], ["C", "2i", 0.2223, 0.1461, 0.3674], ["C", "2i", 0.2477, 0.0954, 0.1096], ["C", "2i", 0.2496, 0.2175, 0.6132], ["C", "2i", 0.2589, 0.4679, 0.2232], ["H", "2i", 0.1462, 0.0345, 0.4193], ["H", "2i", 0.1867, 0.9772, 0.1535], ["H", "2i", 0.1757, 0.1481, -0.0075], ["H", "2i", 0.223, 0.7177, 0.9042], ["H", "2i", 0.1871, 0.1036, 0.6737], ["H", "2i", 0.1779, 0.3106, 0.6729], ["H", "2i", 0.2283, 0.6815, 0.632], ["H", "2i", 0.2421, 0.5081, 0.4289], ["H", "2i", 0.2748, 0.396, 0.0335], ["H", "2i", 0.4411, 0.1144, 0.3718], ["H", "2i", 0.4661, 0.0745, 0.1136], ["H", "2i", 0.4674, 0.1977, 0.6121], ["O", "2i", 0.152, 0.6901, 0.5336], ["O", "2i", 0.1567, 0.7653, 0.7984], ["N", "2i", 0.2106, 0.3692, 0.1413], ["N", "2i", 0.2255, 0.4236, 0.3724], ["S", "2i", 0.3642, 0.6463, 0.1409]], "relaxed_in": "r²SCAN+rVV10", "starting_structure": "a measured one from the Crystallography Open Database"}, "ground_state": {"method": "r²SCAN+rVV10", "program": "dft", "energy_above_hull_meV_per_atom": 117, "magnetic_order": "none"}, "notes_on_the_results": {"notes": ["By Löwdin's projections, N1's p orbital along the axis of Vzz holds 1.61 electrons, and the two across it 1.23 each on average; N2's p orbital along the axis of Vzz holds 1.61 electrons, and the two across it 1.23 each on average. These counts move charge from anions to cations, so they compare only between sites with like neighbours, and to about 0.03 electron. In our tests such counts followed large changes of a gradient, but not always those of about 10%.", "Where the asymmetry is near 1, Vzz's sign and axis say little.", "The remaining notes are on the crystal's structure and ground state.", "Its volume ends 7% smaller than in the measured structure from which it began. The calculation leaves out thermal and zero-point expansion."]}, "run_times": {"this_property": ["r²SCAN+rVV10 single point with electric field gradients (46 atoms, 108 k-points): 14 s on 16 vCPUs (AMD EPYC).", "r²SCAN+rVV10 single point (46 atoms, 108 k-points): 24 s on 16 vCPUs (AMD EPYC).", "Together these used 10 vCPU-minutes."]}}